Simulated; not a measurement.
{"formula": "Li3PaO4", "space_group": "I4/mmm", "property": "refractive index and optical absorption", "method": {"name": "r²SCAN with spin–orbit coupling, by independent particles, with the shift that would give HSE06's gap without the coupling, and without excitons, local fields or phonons", "program": "dft", "known_error": "In our tests it missed 15 measured gaps of compounds of Tl, Pb or Bi by 0.4 eV on average, mostly too low, and eight refractive indices were 4% too high."}, "notes": ["Each transition is smeared by 0.1 eV, which limits how well an onset is placed.", "r²SCAN misplaces the f levels of Pa, so the transitions from or to them are unreliable.", "The remaining notes are on the crystal's structure and ground state.", "Few compounds of Pa have been made, so a missing competing phase is likelier than usual.", "Where empty 5f levels set the gap, that in r²SCAN can be far narrower than a hybrid functional's, and we haven't tested it against measurement.", "With spin–orbit coupling a gap in r²SCAN is usually too narrow, so it needn't be nearer the real one than the gap without."], "structure": {"cell": {"a": 4.51, "c": 8.389}, "sites": [["Li", "2a", 0, 0, 0], ["Li", "4d", 0, 0.5, 0.25], ["Pa", "2b", 0, 0, 0.5], ["O", "4c", 0, 0.5, 0], ["O", "4e", 0, 0, 0.2564]], "relaxed_in": "r²SCAN", "starting_structure": "a calculated one, made by putting other elements into a structure from the Materials Project or the Crystallography Open Database and relaxing it with the learned potential PET-OMat"}, "values": {"refractive_index_at_long_wavelengths": 1.89, "electronic_permittivity": 3.57, "refractive_index_at_589_nm": 1.92, "refractive_index_at_589_nm_by_polarisation": {"across c": 1.89, "along c": 1.97}, "birefringence_at_long_wavelengths": 0.078, "birefringence_at_589_nm": 0.08, "abbe_number": 46, "onset_of_direct_absorption_at_1_per_μm_eV": 5.35, "onset_above_band_gap_eV": 0.66, "onset_of_direct_absorption_at_10_per_μm_eV": 6.18, "direct_absorption_at_589_nm_per_μm": 0, "efficiency_of_an_ideal_solar_cell_0.5_μm_thick_by_direct_absorption_percent": 0.0}, "ground_state": {"method": "r²SCAN", "program": "dft", "energy_above_hull_meV_per_atom": 0, "magnetic_order": "none"}, "notes_on_the_results": {"notes": ["Every transition is moved up by 1.70 eV, which without the coupling would make the least direct gap 5.17 eV, as in HSE06. The coupling narrows r²SCAN's least direct gap by 0.18 eV, to 3.28 eV, which the shift makes 4.98 eV. It narrows r²SCAN's band gap by 0.32 eV, and the same change turns the 5.01 eV in HSE06 into 4.69 eV.", "Direct absorption that is under 1 per μm, but can still matter in a thick piece, begins at the least direct gap of 4.98 eV.", "Some polarisation reaches 1 per μm at 5.31 eV, and at 5.41 eV all of them do, a spread of 0.10 eV. By axis, it is first reached at 5.31 eV across c and 5.41 eV along c.", "Up to 12 eV, the mean ε₂, smoothed by 0.1 eV, has peaks of 3.6 at 7.7 eV, 5.1 at 9.9 eV and 5.0 at 11.6 eV.", "Without the coupling, by the same functional and shift, absorption would reach 1 per μm at 5.63 eV, which is 0.62 eV above its band gap of 5.01 eV; the spread between polarisations would be 0.11 eV; the index at 589 nm would be 1.92; the Abbe number would be 45.5; a film's efficiency would be 0.0%."]}, "run_times": {"this_property": ["r²SCAN single point (8 atoms, 5×5×5 k-mesh): 3 s on 4 vCPUs (AMD EPYC).", "HSE06 single point with band energies (8 atoms, 75 k-points, bands at 4 k-points): 19 s on 16 vCPUs (AMD EPYC).", "r²SCAN+SOC single point with band energies (8 atoms, 5×5×5 k-mesh, with a search for the band edges over many further k-points): 5 s on 16 vCPUs (AMD EPYC).", "r²SCAN+SOC single point with independent-particle optics (8 atoms, 6×6×6 k-mesh, 36×36×36 k-mesh for the optics, 66 empty bands): 11 min on 32 vCPUs (AMD EPYC).", "r²SCAN single point with independent-particle optics (8 atoms, 6×6×6 k-mesh, 36×36×36 k-mesh for the optics, 56 bands): 50 s on 16 vCPUs (AMD EPYC).", "r²SCAN single point with independent-particle optics (8 atoms, 200 k-points, 100-point k-mesh for the optics, 56 bands, k·p interpolation between the k-points): 16 s on 4 vCPUs (AMD EPYC).", "Together these used 6.4 vCPU-hours."]}}